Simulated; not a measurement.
{"what": "The passage of one W atom through monolayer 1H-WS₂ with a vacancy of one W and all its six S neighbours.", "series": ["Metals through monolayer 1H-WS₂ with a vacancy of one W and all its six S neighbours (the metal changes)", "W through openings in monolayer 1H-WS₂ (the opening changes)"], "method": "Plane-wave PAW DFT in our DFT code, with a smooth cutoff about 330 eV, Gaussian smearing of 0.01 eV, a dipole correction and a search for lower electronic states at each minimum and top. Structures, and every value that names no other method, are from r²SCAN+rVV10 on Γ alone, at its own lattice constant. The values of HSE06+rVV10, rev-vdW-DF2, RPBE are single points at those structures, and not their own minima or saddles. HSE06's rVV10 has our DFT code's own fitted damping. RPBE has no dispersion. Each value under energies includes the change that r²SCAN+rVV10 gave on a Γ-centred 3×3 k-mesh. The periodic cell is neutral, with one guest, and the sheet free-standing, with no substrate, metal film or field. Energies are static, with no zero-point or thermal terms, and with collinear spin and no spin–orbit coupling.", "search": "The learned potential PET-MAD-S 1.6 proposed the structures: it dropped the atom on up to ten spots of each face (or of one, where they're alike) and put it at 16 random places in the sheet, all within 3.8 Å of the defect's middle, and relaxed 1 way through, of which 1 had its minima relaxed in DFT. The minima and tops given here were then relaxed in r²SCAN+rVV10, with every atom free and the cell fixed, the tops by a climbing elastic band. The atom was also dropped into the widest channel in r²SCAN+rVV10 itself. The path is the lowest over all those hops, which may be joined through copies by symmetry. Hops that looked far lower than the highest weren't climbed. No path was tried on which the atom stays behind in place of one of the sheet's, so a lower route may exist. The landings and the path were chosen on the coarser k-mesh. In choosing the deepest minimum, one more within 0.15 eV of the lowest was also compared on the finer one.", "lab_check": "The barriers are unchecked, as we found no measured one for a metal's passage through a known opening. Against related measurements, mostly on supported sheets or bulk crystals, r²SCAN+rVV10 missed two of our marks. Taking a top under the free atom's energy plus 0.3 eV as passable, it gave 4 of 5 reported outcomes (3 of them inferred with DFT's help), but not the only one that was blocked, Au at bilayer silica. For K on graphene it gave a binding 46% (0.46 eV) stronger, and a height just over 7% lower, than those on graphite, against marks of 25% and 7%. It met our marks on 6 bond lengths in graphene's holes (1.2% off on average; 4 are EXAFS fits of N-doped carbon powders) and on adatoms' sites and magnetism (5 of 6 right, but not Co's site).", "known_errors": "The search can miss a lower path or minimum. A second one, with other random starts and twice the effort, moved 5 of 58 random cases' barriers by over 0.1 eV: one down by 0.4 eV (53%), and four up by 8 to 14%. Another learned potential led DFT to a barrier over 0.1 eV lower in 2 of 27 (by 4 to 5%), and to such a deeper minimum in 1 of 28 (by 7% of its binding). Cells about twice as large moved 10 barriers by 0.05 eV on average (1.5% of their mean, but 45% of the smallest), and their binding energies by up to 7%, though the cases that depend most on the k-mesh weren't among them. In 4 cases VASP, on the same structures, differed by up to 0.02 eV in the barrier (at most 8%) and up to 0.13 eV in the binding energy (29% of that one).", "definitions": "A minimum counts if the guest has pulled none of the sheet's atoms from its place and lies within 4.6 Å of the defect's axis, or else only where no other was found. A landing is the lowest such one that an atom dropped from that side relaxed into, which can lie within the sheet, or at which the proposed paths stopped at over 2.1 Å from the middle on that side, if the way from there has the same top. A barrier is the path's top over that landing, so it leaves out the energy to get away again afterwards. The binding energy is the free atom's and the empty sheet's, less that of the deepest minimum that counts, which needn't lie on the path. A height is over the sheet's middle plane, as that lies about the atom. The solid metal is bcc W.", "empty_sheet": {"cell": "W26S48", "unstrained_lattice_constant_A": 3.17, "faces_are_alike": true, "widest_straight_channel_radius_to_the_nuclei_A": 3.11, "cell_moment_muB": {"r²SCAN+rVV10": 4.0, "HSE06+rVV10": 4.0, "rev-vdW-DF2": 2.0, "RPBE": 4.0}, "highest_filled_and_lowest_empty_level_from_the_upper_vacuum_eV": {"r²SCAN+rVV10": [-5.6, -5.21], "HSE06+rVV10": [-5.9, -5.0]}, "about": "This is the lowest form that was found from starts near the plain cut. One whose atoms have hopped to other sites could be lower.", "largest_move_as_the_opening_relaxed_A": 0.34}, "free_atom_moment_muB": {"r²SCAN+rVV10": 6.0, "HSE06+rVV10": 6.0, "rev-vdW-DF2": 6.0, "RPBE": 6.0}, "outcome": "In r²SCAN+rVV10 the cell's moment is 2 μB at the upper landing and 0 at the top, so the barrier assumes that the spin changes freely on the way. In r²SCAN+rVV10 the opening holds the atom 6.9 eV more tightly than the perfect sheet does, not counting the sheet's own gain, so getting away costs more than passing.", "energies": {"barrier_from_above_eV": {"r²SCAN+rVV10": 0.43, "HSE06+rVV10": 0.41, "rev-vdW-DF2": 0.43, "RPBE": 0.43}, "top_over_the_free_atom_eV": {"r²SCAN+rVV10": -8.26, "HSE06+rVV10": -8.09, "rev-vdW-DF2": -8.86, "RPBE": -7.95}, "top_over_the_solid_metal_eV": {"r²SCAN+rVV10": 0.1}, "deepest_minimum_over_an_adatom_on_the_perfect_sheet_eV": {"r²SCAN+rVV10": -7.26, "HSE06+rVV10": -7.14, "rev-vdW-DF2": -7.67, "RPBE": -7.58}, "top_over_an_adatom_on_the_perfect_sheet_eV": {"r²SCAN+rVV10": -6.83, "HSE06+rVV10": -6.74, "rev-vdW-DF2": -7.23, "RPBE": -7.14}}, "rates": {"about": "log₁₀ of the passages a second of an atom at the upper landing, by Arrhenius's law with an assumed, and not calculated, attempt frequency of 10¹³ per second. It leaves out getting away on the far side, and the atom's leaving by easier ways.", "at_100_C": {"r²SCAN+rVV10": 7.2, "HSE06+rVV10": 7.5, "rev-vdW-DF2": 7.2, "RPBE": 7.2, "spread_in_decades": 0.3}, "at_400_C": {"r²SCAN+rVV10": 9.8, "HSE06+rVV10": 9.9, "rev-vdW-DF2": 9.8, "RPBE": 9.8, "spread_in_decades": 0.1}}, "landing_from_above": {"height_A": 0.38, "nearest_neighbours_A": {"S": [2.3], "W": [2.71, 2.71, 3.05, 3.05, 3.18, 3.18]}, "guest_hirshfeld_moment_muB": 0.43, "guest_bader_charge_e": 0.48, "sheet_bonds_opened": ["S–W from 2.53 to 3.92 Å"], "largest_move_of_a_sheet_atom_A": 1.32, "cell_moment_muB": {"r²SCAN+rVV10": 2.0, "HSE06+rVV10": 2.0, "rev-vdW-DF2": 2.0, "RPBE": 2.0}, "highest_filled_and_lowest_empty_level_from_the_upper_vacuum_eV": {"r²SCAN+rVV10": [-5.63, -5.29], "HSE06+rVV10": [-5.89, -5.22]}}, "top_of_the_path": {"height_A": 0.31, "nearest_neighbours_A": {"W": [2.89, 2.89, 2.97, 2.97, 2.99, 2.99]}, "guest_hirshfeld_moment_muB": 1.56, "guest_bader_charge_e": 0.35, "sheet_bonds_opened": ["S–W from 2.53 to 3.16 Å"], "largest_move_of_a_sheet_atom_A": 0.64, "cell_moment_muB": {"r²SCAN+rVV10": 0.0, "HSE06+rVV10": 0.0, "rev-vdW-DF2": 0.0, "RPBE": 0.0}, "highest_filled_and_lowest_empty_level_from_the_upper_vacuum_eV": {"r²SCAN+rVV10": [-5.71, -5.24], "HSE06+rVV10": [-5.97, -5.18]}, "energy_of_bending_the_sheet_alone_eV": 1.49}, "path": {"about": "From above to below, in r²SCAN+rVV10, without the finer mesh. Energies count from the landing from above, and the images' include the smearing's entropy.", "steps": [{"minimum_eV": 0.0, "height_A": 0.38, "nearest_neighbours_A": {"S": [2.3], "W": [2.71, 2.71, 3.05, 3.05, 3.18, 3.18]}}, {"hop": "climbed", "top_eV": 0.45, "images_height_A": [0.38, 0.31, -0.01, -0.3, -0.38], "images_eV": [0.0, 0.45, 0.0, 0.45, 0.0], "images_cell_moment_muB": [2.0, 0.0, 0.0, 0.0, 2.0], "its_dips_relaxed": [{"minimum_eV": 0.0, "height_A": -0.0, "nearest_neighbours_A": {"W": [2.92, 2.92, 2.92, 2.92, 2.93, 2.93]}}]}, {"minimum_eV": 0.0, "height_A": -0.38, "nearest_neighbours_A": {"S": [2.3], "W": [2.71, 2.71, 3.05, 3.05, 3.18, 3.18]}}], "crosses_this_far_from_the_axis_A": 0.0, "higher_paths_tops_eV": [0.72]}, "structures": {"about": "Cartesian positions in Å, from r²SCAN+rVV10, of the guest and of 24 of the sheet's atoms about its way.", "cell": [[14.265, 8.236, 0.0], [-14.265, 8.236, 0.0], [0.0, 0.0, 17.0]], "empty": ["W 3.11 -0.20 0.00", "S 4.69 -0.93 1.57", "S 4.69 -0.93 -1.57", "S -2.88 1.66 1.50", "S -2.88 1.66 -1.50", "W -1.35 2.82 0.00", "S -1.54 4.54 1.58", "S -1.54 4.54 -1.58", "W 1.37 2.82 0.00", "S 2.90 1.68 1.51", "S 2.90 1.68 -1.51", "S 1.55 4.55 1.58", "S 1.55 4.55 -1.58", "W -1.76 -2.60 0.00", "S -0.01 -3.35 1.51", "S -0.01 -3.35 -1.51", "W 1.73 -2.59 0.00", "S 3.15 -3.60 1.57", "S 3.15 -3.60 -1.57", "S -3.16 -3.61 1.58", "S -3.16 -3.61 -1.58", "S -4.70 -0.94 1.58", "S -4.70 -0.94 -1.58", "W -3.11 -0.24 0.00"], "landing_from_above": ["W -0.23 0.13 0.43", "W 2.91 -0.06 0.00", "S 4.58 -0.86 1.54", "S 4.58 -0.87 -1.54", "S -1.79 1.03 1.88", "S -2.94 1.70 -1.43", "W -1.29 2.59 0.03", "S -1.56 4.41 1.55", "S -1.53 4.43 -1.56", "W 1.40 2.66 -0.04", "S 2.93 1.74 1.55", "S 2.97 1.74 -1.57", "S 1.54 4.47 1.53", "S 1.54 4.49 -1.58", "W -1.60 -2.55 -0.04", "S -0.04 -3.40 1.55", "S -0.02 -3.44 -1.57", "W 1.51 -2.49 0.00", "S 3.03 -3.53 1.54", "S 3.04 -3.54 -1.54", "S -3.10 -3.57 1.53", "S -3.12 -3.58 -1.58", "S -4.60 -0.86 1.55", "S -4.61 -0.89 -1.56", "W -2.89 -0.18 0.03"], "top_of_the_path": ["W -0.06 0.04 0.31", "W 2.89 -0.09 0.04", "S 4.58 -0.87 1.57", "S 4.57 -0.88 -1.52", "S -2.35 1.35 1.67", "S -2.94 1.70 -1.57", "W -1.32 2.60 -0.07", "S -1.54 4.41 1.51", "S -1.55 4.47 -1.59", "W 1.40 2.62 -0.01", "S 2.94 1.73 1.57", "S 2.96 1.71 -1.55", "S 1.53 4.46 1.53", "S 1.55 4.46 -1.57", "W -1.57 -2.52 -0.01", "S -0.03 -3.41 1.57", "S 0.00 -3.41 -1.55", "W 1.53 -2.46 0.04", "S 3.05 -3.54 1.57", "S 3.05 -3.52 -1.52", "S -3.09 -3.56 1.53", "S -3.09 -3.57 -1.57", "S -4.59 -0.87 1.51", "S -4.65 -0.90 -1.59", "W -2.92 -0.16 -0.07"]}, "run_times": ["relaxation with r²SCAN+rVV10 in our DFT code (3 atoms): 5 s on 8 vCPUs (AMD EPYC).", "starting structures, relaxed by the learned potential PET-MAD-S 1.6 (74 atoms): 61 s on 4 vCPUs (AMD EPYC).", "r²SCAN+rVV10 relaxations in our DFT code, with searches for lower electronic states, 27 runs (74 to 75 atoms): 159 to 850 s each on 16 vCPUs (AMD EPYC, Intel Xeon).", "a search for resting places and paths, by the learned potential PET-MAD-S 1.6 (75 atoms): 583 s on 8 vCPUs (AMD EPYC).", "r²SCAN+rVV10 climbing elastic band in our DFT code, with a search for lower electronic states at its top, 2 runs (75 atoms): 634 to 1,382 s each on 16 vCPUs (AMD EPYC).", "single points in our DFT code, with searches for lower electronic states, by r²SCAN+rVV10, rev-vdW-DF2, RPBE, 5 runs (1 to 75 atoms): 25 to 1,163 s each on 16 vCPUs (AMD EPYC, AMD EPYC 9755).", "HSE06+rVV10 single point in our DFT code, started from r²SCAN+rVV10's, with searches for lower electronic states, 4 runs (1 to 75 atoms): 11 to 67 s each on one H200.", "single points in our DFT code, with searches for lower electronic states, by r²SCAN+rVV10 (74 atoms): 373 s on 16 vCPUs (Intel Xeon).", "r²SCAN+rVV10 relaxation of the solid metal in our DFT code (1 atoms): 11 s on 8 vCPUs (AMD EPYC)."]}